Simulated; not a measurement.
{"formula": "MgRuRhSb", "space_group": "F-43m", "property": "relaxed structure and formation energy", "method": {"name": "r²SCAN", "program": "dft", "known_error": "On compounds other than oxides and halides in our tests, it missed measured formation enthalpies by 0.06 eV per atom and volumes by 1.6% on average. Its competing phases and elements may have used any of our builds. Put on one zero, their energies agreed within 0.13 meV per atom in nine of ten, but about one magnetic run in fifty ended in another state."}, "notes": ["A learned potential took the relaxation's first steps, and DFT finished it. No distortion of lower symmetry was looked for, except any that an order of spins or orbitals brings, so the crystal may be unstable against one.", "The values with spin–orbit coupling rest on a further run, with no atom moved. All the others leave it out.", "The hull is built from a list of measured and predicted phases of these elements, in the same method. Most of those were relaxed by a learned potential and then loosely by DFT, which in a few left the potential's cell as it was.", "In our tests the cohesive energies of 22 transition metals missed by 0.4 eV per atom on average, and a compound carries its elements' errors in proportion.", "The states at the Fermi level are averaged over about 0.1 eV.", "Our list of phases has no other structure of this formula, so none was compared."], "structure": {"cell": {"a": 6.267}, "sites": [["Mg", "4a", 0, 0, 0], ["Ru", "4c", 0.25, 0.25, 0.25], ["Rh", "4d", 0.75, 0.75, 0.75], ["Sb", "4b", 0.5, 0.5, 0.5]], "relaxed_in": "r²SCAN", "before_relaxation": {"source": "a calculated one from the Alexandria database", "space_group": "F-43m", "cell": {"a": 6.321}, "sites": [["Mg", "4a", 0, 0, 0], ["Ru", "4c", 0.25, 0.25, 0.25], ["Rh", "4d", 0.75, 0.75, 0.75], ["Sb", "4b", 0.5, 0.5, 0.5]]}}, "values": {"formation_energy_eV_per_atom": -0.406, "energy_above_hull_meV_per_atom": 59, "cohesive_energy_eV_per_atom": 4.4, "band_gap_eV": 0.0, "states_at_fermi_level_per_eV_per_atom": 0.41, "unenhanced_sommerfeld_coefficient_mJ_per_K2_per_mol_of_atoms": 0.98, "density_g_per_cm3": 9.45, "volume_Å3_per_atom": 15.38, "magnetic_order": "none", "formation_energy_with_spin_orbit_eV_per_atom": -0.399, "band_gap_with_spin_orbit_eV": 0.0, "states_at_fermi_level_with_spin_orbit_per_eV_per_atom": 0.41, "dimensions_of_bonding": 3, "is_polar": false, "nearest_neighbours_Å": {"Mg–Rh": 2.71, "Mg–Ru": 2.71, "Ru–Sb": 2.71}, "neighbours": {"Mg": "4 Ru at 2.71 Å, 4 Rh at 2.71 Å and 6 Sb at 3.13 Å", "Ru": "4 Sb at 2.71 Å, 4 Mg at 2.71 Å and 6 Rh at 3.13 Å", "Rh": "4 Mg at 2.71 Å, 4 Sb at 2.71 Å and 6 Ru at 3.13 Å", "Sb": "4 Ru at 2.71 Å, 4 Rh at 2.71 Å and 6 Mg at 3.13 Å"}, "lowest_mixture_of_other_formulas": [{"formula": "Mg2Rh3Sb2", "space_group": "R3m", "share_of_atoms": 0.583, "formation_energy_eV_per_atom": -0.64, "structure_is_by_analogy": true}, {"formula": "MgRuSb", "space_group": "P4/nmm", "share_of_atoms": 0.25, "formation_energy_eV_per_atom": -0.364, "structure_is_from": "Alexandria"}, {"formula": "Ru", "share_of_atoms": 0.167}], "energy_above_that_mixture_meV_per_atom": 59}, "notes_on_the_results": {"notes": ["The formation energy is relative to hcp Mg, hcp Ru, fcc Rh and rhombohedral Sb.", "No lower state came from starting with parallel or opposed spins."]}, "run_times": {"relaxation_and_ground_state": ["The learned potential PET-MAD, first guess at the structure, which DFT may not use (4 atoms): 10 s on 4 vCPUs (AMD EPYC).", "r²SCAN single point, 7 runs: from 5 s (4 atoms, 8×8×8 k-mesh, light settings) to 22 s (8 atoms, 256 k-points, spin-polarised, light settings) on 4 vCPUs (AMD EPYC), summing to 74 s.", "r²SCAN relaxation, 2 runs (4 atoms, 4 steps): 11 s (9×9×9 k-mesh) and 16 s (15×15×15 k-mesh) on 4 vCPUs (AMD EPYC).", "r²SCAN single point with band energies (4 atoms, 9×9×9 k-mesh, bands at 132 k-points): 11 s on 4 vCPUs (AMD EPYC).", "r²SCAN single point with density of states (4 atoms, 13×13×13 k-mesh): 10 s on 4 vCPUs (AMD EPYC).", "r²SCAN+SOC single point with density of states (4 atoms, 13×13×13 k-mesh): 11 s on 16 vCPUs (AMD EPYC).", "Together these used 12 vCPU-minutes."]}}